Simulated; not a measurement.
{"formula": "C16H16O14U", "space_group": "P-1", "property": "orbital make-up of the electronic states", "method": {"name": "r²SCAN+rVV10, with Löwdin's projections of the states", "program": "our DFT code", "known_error": "In our tests on 61 crystals, our DFT code and VASP agreed within 0.05 eV on a centre and 1 point on a share nine times in ten, but another choice of orbitals often changes a share by 10 to 60% of itself, and typically moves a centre by 0.1 eV, or by 0.3 for an early metal's d and 0.7 for a metal's p."}, "notes": ["Our DFT code projects the states on free atoms' orbitals, made orthogonal by Löwdin's method, and our own script averages over energy, so counts and shares are approximate.", "A shell's centre is the mean energy of the middle 80% of its filled states, over all its element's atoms, and its marks are the means around their 10% and 90% points. Its count includes its share of the bonds, so a formally empty shell has one too.", "What a shell has below the lowest energy that is counted, as in the 2s bands of N, O and F, is left out, so its count can be short.", "Energies are from the valence-band top, and states are counted down to −12 eV. A shell may have gaps between its marks, so its centre is a mean and needn't be a level. Weight in a distant band can pull a mark far out, and the centre too.", "In reality the 5f states of U are much changed by spin–orbit coupling and by correlation, which are left out, so their figures are only a rough guide.", "The shares of the highest filled and the lowest empty state are means over any states that are degenerate with them. Those within 0.3 eV can differ, since a flatter band nearby can outweigh that state.", "The rest of the states lies in shells that aren't named, such as most elements' outer s, or in no orbital, as between the atoms. Most metals' empty p shells aren't projected on, so their neighbours' counts and shares take in part of that weight.", "The d shell of U is wide enough to take in part of the neighbours' states, so its weight in the filled states can be too high.", "The remaining notes are on the crystal's structure and ground state.", "The gap in r²SCAN+rVV10 is typically 20 to 30% too narrow, by our tests.", "With spin–orbit coupling a gap in r²SCAN+rVV10 is usually too narrow, so it needn't be nearer the real one than the gap without."], "structure": {"cell": {"a": 5.46, "b": 6.449, "c": 13.662, "alpha": 98.72, "beta": 91.72, "gamma": 113}, "sites": [["U", "1a", 0, 0, 0], ["H", "2i", 0.0936, 0.9594, 0.3322], ["H", "2i", 0.14, 0.6449, 0.2033], ["H", "2i", 0.2379, 0.8076, 0.4126], ["H", "2i", 0.3985, 0.5995, 0.5124], ["H", "2i", 0.4278, 0.8293, 0.1956], ["H", "2i", 0.3936, 0.7396, 1.0043], ["H", "2i", 0.4575, 0.6452, 0.9005], ["H", "2i", 0.4444, 0.6102, 0.2925], ["C", "2i", 0.0145, 0.9455, 0.6319], ["C", "2i", 0.0533, 0.9393, 0.5306], ["C", "2i", 0.0848, 0.8696, 0.7986], ["C", "2i", 0.1154, 0.8324, 0.6898], ["C", "2i", 0.1988, 0.8157, 0.4899], ["C", "2i", 0.2524, 0.7029, 0.6472], ["C", "2i", 0.2945, 0.699, 0.547], ["C", "2i", 0.3336, 0.5616, 0.7057], ["O", "2i", 0.0882, 0.7828, 0.0384], ["O", "2i", 0.1422, 0.2131, 0.1701], ["O", "2i", 0.2532, 0.5272, 0.7877], ["O", "2i", 0.2843, 0.0028, 0.8595], ["O", "2i", 0.3102, 0.7425, 0.2411], ["O", "2i", 0.4621, 0.2748, 0.0322], ["O", "2i", 0.4882, 0.4722, 0.6619]], "relaxed_in": "r²SCAN+rVV10", "starting_structure": "a measured one from the Crystallography Open Database"}, "values": {"filled_shells": {"U 6d": {"electrons_per_atom": 1.7, "centre_eV": -4.24, "lower_mark_eV": -6.7, "upper_mark_eV": -2.5}, "U 5f": {"electrons_per_atom": 2.5, "centre_eV": -2.5, "lower_mark_eV": -4.2, "upper_mark_eV": -1.4}, "H 1s": {"electrons_per_atom": 0.5, "centre_eV": -6.57, "lower_mark_eV": -9.6, "upper_mark_eV": -3.3}, "C 2p": {"electrons_per_atom": 2.5, "centre_eV": -4.93, "lower_mark_eV": -9.5, "upper_mark_eV": -1.0}, "O 2p": {"electrons_per_atom": 4.7, "centre_eV": -3.88, "lower_mark_eV": -7.8, "upper_mark_eV": -1.5}}, "shares_within_0.3_eV_of_the_valence_band_top_percent": {"C 2p": 90, "O 2p": 9, "the rest": 1}, "shares_within_0.3_eV_of_the_conduction_band_bottom_percent": {"U 5f": 97, "O 2p": 2, "the rest": 1}, "shares_of_the_highest_filled_state_percent": {"C 2p": 90, "O 2p": 8, "the rest": 1}, "shares_of_the_lowest_empty_state_percent": {"U 5f": 97, "O 2p": 2, "the rest": 1}}, "ground_state": {"method": "r²SCAN+rVV10", "program": "our DFT code", "energy_above_hull_meV_per_atom": 121, "magnetic_order": "none"}, "run_times": {"this_property": ["Our DFT code, r²SCAN+rVV10 single point with density of states (47 atoms, 75 k-points, 550-point k-mesh for the density of states): 2.5 min on 16 vCPUs (AMD EPYC)."]}}